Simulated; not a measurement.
{"formula": "HfGa3", "space_group": "I4/mmm", "property": "plasma frequency and Fermi velocity", "method": {"name": "r²SCAN", "program": "The DFT code and BoltzTraP2 26.3.1", "known_error": "In our tests on 28 metals, its plasma frequencies missed the measured ones by 13% in the median and were mostly too high, most of all in the magnets Fe and FeSn, at 1.7 and 2.6 times the measured."}, "notes": ["BoltzTraP2 interpolated the bands from 278 irreducible k-points. The sums over the Fermi surface are at 300 K, without spin–orbit coupling. The plasma frequency is Drude's, unscreened. All electrons are taken to have one mean free path λ, which isn't calculated. Correlations that make electrons heavier are left out."], "values": {"plasma_frequency_eV": 5.52, "rms_fermi_velocity_1e5_m_per_s": 9.05, "resistivity_times_mean_free_path_1e-16_ohm_m2": 15.1, "lowest_plasma_frequency_eV": 5.12, "highest_plasma_frequency_eV": 5.71, "resistivity_times_mean_free_path_along_best_axis_1e-16_ohm_m2": 14.6, "resistivity_times_mean_free_path_along_worst_axis_1e-16_ohm_m2": 16.2}, "structure": {"cell": {"a": 3.858, "c": 9.023}, "sites": [["Hf", "2a", 0, 0, 0], ["Ga", "2b", 0, 0, 0.5], ["Ga", "4d", 0, 0.5, 0.25]], "relaxed_in": "r²SCAN", "starting_structure": "a measured one from the Crystallography Open Database"}, "ground_state": {"method": "r²SCAN", "program": "dft", "energy_above_hull_meV_per_atom": 0, "magnetic_order": "none"}, "notes_on_the_results": {"notes": ["The plasma frequency is 5.71 eV in the ab plane and 5.12 along c, with a root mean square of 5.52.", "The resistivity times λ is 14.6 × 10⁻¹⁶ Ω m² in the ab plane and 16.2 along c, with a harmonic mean of 15.1."]}, "run_times": {"this_property": ["r²SCAN single point with band energies, 3 runs (4 atoms, 600 k-points): from 7 s (bands at 108 k-points) to 14 s (bands at 320 k-points) on 4 vCPUs (Intel Xeon), summing to 35 s.", "BoltzTraP2, band interpolation and Boltzmann transport, 2 runs (4 atoms, 3 bands): 7 s (108 irreducible k-points) and 7 s (278 irreducible k-points) on 4 vCPUs (Intel Xeon).", "Together these used 3.3 vCPU-minutes."]}}